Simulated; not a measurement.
{"formula": "SrBiO2Br", "space_group": "Cmcm", "property": "band gap under pressure", "method": {"name": "r²SCAN, from cells of slightly less and more volume with the shape and atoms relaxed, at 0 K", "program": "dft", "known_error": "In our tests of r²SCAN on nine mostly stiff crystals without moments, the gap's dE/d ln V was on average 1.0 eV from the measured one and its dE/dP 7 meV per GPa, though a soft crystal's error per GPa can be many times that."}, "notes": ["The slopes leave out spin–orbit coupling, which can change them.", "The remaining notes are on the crystal's structure and ground state.", "With spin–orbit coupling a gap in r²SCAN is usually too narrow, so it needn't be nearer the real one than the gap without."], "caution": "Some of these results are doubtful; see the notes after them.", "values": {"gap_slope_with_pressure_meV_per_GPa": -13.8, "gap_slope_with_log_volume_eV": 0.53, "least_direct_gap_slope_with_log_volume_eV": -2.05, "hydrostatic_bulk_modulus_GPa": 38.3}, "structure": {"cell": {"a": 5.8, "b": 12.925, "c": 5.674}, "sites": [["Sr", "4c", 0, 0.1029, 0.25], ["Bi", "4c", 0, 0.4217, 0.25], ["O", "8e", 0.268, 0, 0], ["Br", "4c", 0, 0.7555, 0.25]], "relaxed_in": "r²SCAN", "starting_structure": "a measured one from the Crystallography Open Database"}, "ground_state": {"method": "r²SCAN", "program": "dft", "energy_above_hull_meV_per_atom": 0, "band_gap_eV": 3.67, "band_gap_with_spin_orbit_eV": 3.44, "magnetic_order": "none"}, "notes_on_the_results": {"notes": ["With 2% less and more volume (steps of 0.02 in ln V), and the shape and atoms relaxed, the pressure changes by +0.80 and −0.73 GPa, which is a bulk modulus of 38.3 GPa. Each 1% of volume changes a by 0.20%, b by 0.67% and c by 0.13%.", "The r²SCAN gap changes by −7 meV when squeezed and by +14 meV when stretched, so dE/d ln V is 0.53 eV and dE/dP is −13.8 meV per GPa. The two sides differ, so that slope is rough.", "The least direct gap changes by +41 meV when squeezed and by −41 meV when stretched, so its dE/d ln V is −2.05 eV and its dE/dP is 53.4 meV per GPa.", "A slope of under 1 eV in the volume is within the method's error, so even its sign is unsure.", "The remaining notes are on the crystal's structure and ground state.", "Without spin–orbit coupling, a wide gap in r²SCAN of an oxide of Bi is typically within about 10% of the measured edge of absorption."]}, "run_times": {"this_property": ["r²SCAN relaxation in a fixed cell, 6 runs (10 atoms, 200 k-points): from 7 s (1 step) to 12 s (4 steps) on 16 vCPUs (AMD EPYC), summing to 60 s.", "r²SCAN single point with band energies, 3 runs (10 atoms, 48 k-points, bands at 38 k-points): 11 to 14 s each on 4 vCPUs (AMD EPYC), summing to 38 s.", "Together these used 19 vCPU-minutes."]}}